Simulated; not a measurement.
{"formula": "Sr2CaZn", "space_group": "Imm2", "property": "magnetic ground state among collinear orders", "method": {"name": "r²SCAN", "program": "dft", "known_error": "On metals with no moment on V to Ni or in an f shell in our tests, it told rightly whether a magnet has a net moment or is an antiferromagnet in 4 of 7, gave moments to 7 of 18 that have no magnetic order, and made weak magnets' moments several times too large. Its competing phases and elements may have used any of our builds. Put on one zero, their energies agreed within 0.13 meV per atom in nine of ten, but about one magnetic run in fifty ended in another state."}, "notes": ["The moments are spins alone, and a site's is that within a sphere whose radius is about 0.4 of its atom's shortest bond.", "A label such as Sr1 counts that element's sites, in the structure's order."], "caution": "Some of these results are doubtful; see the notes after them.", "values": {"magnetic_order": "antiferromagnetic", "kind_of_order_is_decided_in_this_method": true, "net_moment_μB_per_formula_unit": 0.0, "site_moments_μB": {"Sr1": [0.05, -0.05], "Zn": [0.09, -0.09]}, "list_of_orders": [{"order": "the ground state's order", "energy_meV_per_magnetic_atom": -26}, {"order": "no moments", "energy_meV_per_magnetic_atom": 0}]}, "structure": {"cell": {"a": 3.995, "b": 6.009, "c": 13.071}, "sites": [["Sr", "2a", 0, 0, 0], ["Sr", "2b", 0, 0.5, 0.1933], ["Ca", "2a", 0, 0, 0.3821], ["Zn", "2b", 0, 0.5, 0.6999]], "relaxed_in": "r²SCAN", "starting_structure": "a calculated one from the Alexandria database"}, "ground_state": {"method": "r²SCAN", "program": "dft", "energy_above_hull_meV_per_atom": 74}, "notes_on_the_results": {"notes": ["By their coarse meshes of k-points, the list's energies can be several meV off.", "Another structure of this formula, one from Alexandria in space group P4/mmm, lies 34 meV per atom below the crystal.", "Spins are parallel out to 7.22 Å, and opposed in all of the Zn–Zn pairs at 7.47 Å and in none at 7.99 Å. The spins form alternating (001) layers, 6.5 Å apart. Only some starts reach its moments, and DFT often gives such a metal moments that the real one lacks, so this one's may not be real.", "This is the lowest state found from seven collinear starts. The list's distances and energies, per Zn, are from rougher runs with fewer k-points, on the structure relaxed from parallel spins. With the two compared states relaxed and with the full k-points, this state lies 34 meV per Zn below the state without moments."]}}